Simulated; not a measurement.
{"material": "Fe(110) on Sn-ended Zr₂SnC(0001) (211 MAX structure)", "family": "metal films on conducting carbides and nitrides", "design": {"metal": "Fe(110)", "substrate": "Zr2SnC(0001):Sn"}, "interface": "Fe(110) on Sn-ended Zr₂SnC(0001) (211 MAX structure)", "metal_structure": "bcc", "model": "A clean film on a clean face, at 0 K. It is strained to a common cell with at least six of its atoms to a layer, and never to a smaller one or a multiple of that, even where the two lattices match, so it usually meets the face at many different sites. The work of adhesion is the work to part them, or twice the metal's surface energy if that is less. The contact angle follows from it by the Young–Dupré equation.", "method": "r²SCAN+rVV10 with PAW at 450 eV, in the DFT code. The learned potential PET-MAD searched for the face's reconstruction and the film's placing, and DFT relaxed the lowest that it found, with the ceramic's lower half held and the film's outer layers rigid. There is no dipole correction. Each material's crystal and surface energy, and an insulator's band edges, were calculated once beforehand, and aren't among this design's timed runs.", "check_against_measurements": {"summary": "The work of adhesion was compared with published wetting, mostly read at second hand (Samsonov 1980, Xiao 1996, Nicholas 1998, Frage 2002, and others). Nearly all is of liquid drops, whose works were divided by 0.78, the median ratio of the liquids' measured tensions to the calculated surface energies. Only six pairs on these crystals were scored, too few for a verdict. Changes between Ag, Cu, Co and Ni on TiN were 0.89 J/m² off, against 1.68 for predicting none. The one change of substrate was 2.7 J/m² off, against a single doubtful angle for Co on ZrN, so the least change is supported only for a change of metal. On TiN and TiC, Ag, Cu, Co and Sn came out 0.5 to 1.2 J/m² too high. Pairs that reacted in the laboratory or were disputed were left out, though some are allowed here, such as Co on TiC. The angle was not scored, and the height is unchecked. Those six are all on the rock salt structure. Two that were found later, Cu on Mo₂C and Ag on Ti₂SnC, were missed by 0.1 and 0.2 J/m². The second was calculated to wet fully, so its value is just twice silver's surface energy. The other structures are unchecked, as are films of Sb, Bi and compounds.", "properties": {"work of adhesion": {"bar": "missed, with an error in a change of 1.30 J/m² where at most 0.45 was allowed, on 4 independent changes where 8 were needed", "least_change_taken_as_resolved": "1.5 J/m²"}}}, "warnings": ["This face's ending names its highest atoms, or an ionic crystal's highest cation, which needn't make up its whole outer plane.", "PET-MAD has no spin and distorts iron films, so this placing is little better than random. A defect left in the film can lower the work by about 0.25 J/m².", "The pair was screened for reactions by a potential with no spin, which can miss this metal's."], "work_of_adhesion_J_per_m2": 3.51, "work_to_part_J_per_m2": 3.51, "work_to_part_before_sides_relax_J_per_m2": 3.64, "work_to_part_by_PET_MAD_J_per_m2": 3.65, "contact_angle_degrees": 76, "metal_surface_energy_J_per_m2": 2.84, "ceramic_surface_energy_mean_of_both_faces_J_per_m2": 2.14, "first_layer_above_highest_ceramic_atom_angstrom": 2.27, "first_layer_to_nearest_ceramic_atom": {"Fe–Sn": {"least_angstrom": 2.52, "mean_angstrom": 2.69}, "Fe–Zr": {"least_angstrom": 4.67, "mean_angstrom": 4.93}, "Fe–C": {"least_angstrom": 5.97, "mean_angstrom": 6.13}}, "in_the_top_angstrom_of_a_cell_of_the_bare_face": "1 Sn", "area_angstrom2": 68.7, "film_principal_strains": [0.021, -0.0274], "angle_as_laid_between_film_shortest_in_plane_bond_and_face_shortest_repeat_degrees": 23.4, "k_mesh": [5, 2, 1], "crystals": ["Zr₂SnC is indexed in P63/mmc, with a = 3.366 Å, c = 14.620 Å, as DFT relaxed it. It started from the Materials Project's entry mp-4613, which PET-MAD relaxed first."], "structure_relaxed_by_PET_MAD": {"cell_angstrom": [[5.048, -2.915, 0.0], [3.366, 11.658, 0.0], [0.0, 0.0, 31.104]], "elements": ["Sn", "Sn", "Sn", "Sn", "Sn", "Sn", "Sn", "Zr", "Zr", "Zr", "Zr", "Zr", "Zr", "Zr", "C", "C", "C", "C", "C", "C", "C", "Zr", "Zr", "Zr", "Zr", "Zr", "Zr", "Zr", "Sn", "Sn", "Sn", "Sn", "Sn", "Sn", "Sn", "Zr", "Zr", "Zr", "Zr", "Zr", "Zr", "Zr", "C", "C", "C", "C", "C", "C", "C", "Zr", "Zr", "Zr", "Zr", "Zr", "Zr", "Zr", "Fe", "Fe", "Fe", "Fe", "Fe", "Fe", "Fe", "Fe", "Fe", "Fe", "Fe", "Fe", "Fe", "Fe", "Fe", "Fe", "Fe", "Fe", "Fe", "Fe", "Fe", "Fe", "Fe", "Fe", "Fe", "Fe", "Fe", "Fe", "Fe", "Fe", "Fe", "Fe", "Fe", "Fe", "Fe", "Fe", "Fe", "Fe", "Fe", "Fe", "Fe", "Fe", "Fe", "Fe", "Fe", "Fe", "Fe", "Fe"], "positions_angstrom": [[6.711, 4.047, 17.825], [5.054, 1.202, 17.822], [3.197, 3.73, 17.694], [6.805, 9.646, 17.787], [1.869, 0.868, 17.842], [4.799, 6.708, 17.862], [3.523, 9.834, 17.688], [3.358, 7.773, 15.323], [1.661, 4.868, 15.298], [5.033, 4.865, 15.322], [5.067, -0.964, 15.323], [3.368, 1.933, 15.291], [6.734, 7.779, 15.323], [1.716, -0.966, 15.297], [5.051, 8.744, 14.076], [3.358, 5.833, 14.078], [6.724, 5.836, 14.086], [1.679, 2.92, 14.066], [5.04, 2.927, 14.065], [8.42, 8.748, 14.084], [3.39, -0.008, 14.059], [6.727, 3.9, 12.825], [5.051, 0.977, 12.811], [3.361, 3.896, 12.818], [3.374, -1.946, 12.822], [1.686, 0.973, 12.818], [5.044, 6.807, 12.83], [3.364, 9.72, 12.83], [3.366, 7.772, 10.399], [1.683, 4.858, 10.399], [5.048, 4.858, 10.399], [5.048, -0.972, 10.399], [3.366, 1.943, 10.399], [6.731, 7.772, 10.399], [1.683, -0.972, 10.399], [6.73, 3.89, 7.977], [5.047, 0.976, 7.977], [3.364, 3.89, 7.977], [3.364, -1.939, 7.977], [1.681, 0.976, 7.977], [5.047, 6.805, 7.977], [3.364, 9.72, 7.977], [5.047, 8.748, 6.723], [3.364, 5.834, 6.723], [6.73, 5.834, 6.723], [1.681, 2.919, 6.723], [5.047, 2.919, 6.723], [5.047, -2.91, 6.723], [3.364, 0.004, 6.723], [3.364, 7.777, 5.5], [1.681, 4.862, 5.5], [5.047, 4.862, 5.5], [5.047, -0.967, 5.5], [3.364, 1.947, 5.5], [6.729, 7.777, 5.5], [1.681, -0.967, 5.5], [4.248, -0.302, 19.809], [1.911, -1.173, 19.78], [3.462, 2.134, 20.011], [1.196, 1.168, 20.206], [4.016, -2.755, 20.165], [5.975, 5.591, 19.893], [3.752, 4.644, 19.92], [6.577, 0.704, 19.851], [5.144, 7.959, 20.103], [2.924, 6.962, 20.126], [5.734, 3.055, 20.074], [8.101, 6.503, 20.026], [4.779, -1.28, 21.821], [2.542, -2.242, 21.782], [5.002, 1.143, 21.604], [2.771, 0.169, 21.606], [0.5, -0.788, 21.685], [6.505, 4.506, 21.815], [4.265, 3.513, 21.778], [2.042, 2.583, 21.814], [6.613, 7.022, 21.708], [4.44, 6.004, 21.695], [2.187, 5.039, 21.632], [3.736, 8.36, 21.844], [3.992, -0.111, 23.585], [1.748, -1.083, 23.585], [3.712, 2.317, 23.585], [1.468, 1.346, 23.585], [4.273, -2.54, 23.585], [5.675, 5.718, 23.585], [3.431, 4.746, 23.585], [6.236, 0.86, 23.585], [5.394, 8.147, 23.585], [3.151, 7.175, 23.585], [5.955, 3.289, 23.585], [7.919, 6.689, 23.585], [5.254, -0.84, 25.604], [3.011, -1.812, 25.604], [4.974, 1.589, 25.604], [2.73, 0.617, 25.604], [0.486, -0.354, 25.604], [6.937, 4.989, 25.604], [4.693, 4.018, 25.604], [2.45, 3.046, 25.604], [6.656, 7.418, 25.604], [4.413, 6.446, 25.604], [2.169, 5.475, 25.604], [4.132, 8.875, 25.604]]}, "structure_relaxed_by_DFT": {"cell_angstrom": [[5.048, -2.915, 0.0], [3.366, 11.658, 0.0], [0.0, 0.0, 31.104]], "elements": ["Sn", "Sn", "Sn", "Sn", "Sn", "Sn", "Sn", "Zr", "Zr", "Zr", "Zr", "Zr", "Zr", "Zr", "C", "C", "C", "C", "C", "C", "C", "Zr", "Zr", "Zr", "Zr", "Zr", "Zr", "Zr", "Sn", "Sn", "Sn", "Sn", "Sn", "Sn", "Sn", "Zr", "Zr", "Zr", "Zr", "Zr", "Zr", "Zr", "C", "C", "C", "C", "C", "C", "C", "Zr", "Zr", "Zr", "Zr", "Zr", "Zr", "Zr", "Fe", "Fe", "Fe", "Fe", "Fe", "Fe", "Fe", "Fe", "Fe", "Fe", "Fe", "Fe", "Fe", "Fe", "Fe", "Fe", "Fe", "Fe", "Fe", "Fe", "Fe", "Fe", "Fe", "Fe", "Fe", "Fe", "Fe", "Fe", "Fe", "Fe", "Fe", "Fe", "Fe", "Fe", "Fe", "Fe", "Fe", "Fe", "Fe", "Fe", "Fe", "Fe", "Fe", "Fe", "Fe", "Fe", "Fe", "Fe"], "positions_angstrom": [[6.736, 4.052, 17.707], [5.042, 1.111, 17.723], [3.268, 3.79, 17.735], [6.628, 9.682, 17.727], [1.729, 0.911, 17.798], [4.873, 6.685, 17.708], [3.396, 9.751, 17.772], [3.356, 7.774, 15.28], [1.672, 4.866, 15.294], [5.032, 4.851, 15.281], [5.037, -0.967, 15.33], [3.355, 1.936, 15.287], [6.711, 7.766, 15.313], [1.672, -0.974, 15.296], [5.044, 8.747, 14.056], [3.354, 5.835, 14.049], [6.713, 5.83, 14.057], [1.667, 2.918, 14.072], [5.034, 2.906, 14.049], [8.396, 8.748, 14.08], [3.36, -0.007, 14.066], [6.717, 3.887, 12.797], [5.039, 0.962, 12.804], [3.35, 3.885, 12.802], [3.361, -1.942, 12.808], [1.665, 0.974, 12.815], [5.04, 6.803, 12.798], [3.352, 9.723, 12.81], [3.366, 7.772, 10.399], [1.683, 4.858, 10.399], [5.048, 4.858, 10.399], [5.048, -0.972, 10.399], [3.366, 1.943, 10.399], [6.731, 7.772, 10.399], [1.683, -0.972, 10.399], [6.73, 3.89, 7.977], [5.047, 0.976, 7.977], [3.364, 3.89, 7.977], [3.364, -1.939, 7.977], [1.681, 0.976, 7.977], [5.047, 6.805, 7.977], [3.364, 9.72, 7.977], [5.047, 8.748, 6.723], [3.364, 5.834, 6.723], [6.73, 5.834, 6.723], [1.681, 2.919, 6.723], [5.047, 2.919, 6.723], [5.047, -2.91, 6.723], [3.364, 0.004, 6.723], [3.364, 7.777, 5.5], [1.681, 4.862, 5.5], [5.047, 4.862, 5.5], [5.047, -0.967, 5.5], [3.364, 1.947, 5.5], [6.729, 7.777, 5.5], [1.681, -0.967, 5.5], [4.109, -0.322, 19.997], [1.796, -1.219, 19.958], [3.741, 2.129, 19.966], [1.526, 1.184, 20.299], [4.405, -2.762, 20.012], [5.774, 5.535, 20.009], [3.536, 4.576, 20.182], [6.358, 0.667, 20.027], [5.485, 7.988, 20.016], [3.226, 7.001, 19.999], [6.014, 3.089, 20.07], [8.005, 6.491, 20.254], [5.294, -0.994, 22.128], [3.078, -1.98, 22.038], [5.047, 1.419, 22.053], [2.832, 0.426, 22.11], [0.561, -0.529, 22.102], [7.004, 4.81, 22.089], [4.771, 3.839, 22.104], [2.527, 2.874, 22.098], [6.712, 7.254, 22.111], [4.49, 6.278, 22.075], [2.241, 5.307, 22.103], [4.225, 8.691, 22.111], [4.048, -0.305, 24.118], [1.804, -1.276, 24.118], [3.768, 2.124, 24.118], [1.524, 1.153, 24.118], [4.329, -2.734, 24.118], [5.731, 5.524, 24.118], [3.487, 4.553, 24.118], [6.292, 0.667, 24.118], [5.45, 7.953, 24.118], [3.207, 6.982, 24.118], [6.011, 3.096, 24.118], [7.975, 6.496, 24.118], [5.31, -1.033, 26.136], [3.067, -2.005, 26.136], [5.03, 1.396, 26.136], [2.786, 0.424, 26.136], [0.542, -0.548, 26.136], [6.993, 4.796, 26.136], [4.749, 3.824, 26.136], [2.506, 2.853, 26.136], [6.712, 7.225, 26.136], [4.469, 6.253, 26.136], [2.225, 5.282, 26.136], [4.188, 8.682, 26.136]]}, "run_times": ["search of a film's placings with PET-MAD (104 atoms): 87 s on 16 vCPUs (Intel Xeon).", "r²SCAN+rVV10 relaxation of a slab (104 atoms): 1,164 s on 60 vCPUs (AMD EPYC).", "r²SCAN+rVV10 relaxation of a slab, 4 runs (48 to 56 atoms): 24 to 349 s each on 16 vCPUs (AMD EPYC, Intel Xeon)."]}